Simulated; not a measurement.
{"formula": "BaTiSeS2", "space_group": "C222_1", "property": "orbital make-up of the electronic states", "method": {"name": "r²SCAN, with Löwdin's projections of the states", "program": "our DFT code", "known_error": "In our tests on 61 crystals, our DFT code and VASP agreed within 0.05 eV on a centre and 1 point on a share nine times in ten, but another choice of orbitals often changes a share by 10 to 60% of itself, and typically moves a centre by 0.1 eV, or by 0.3 for an early metal's d and 0.7 for a metal's p."}, "notes": ["Our DFT code projects the states on free atoms' orbitals, made orthogonal by Löwdin's method, and our own script averages over energy, so counts and shares are approximate.", "A shell's centre is the mean energy of the middle 80% of its filled states, over all its element's atoms, and its marks are the means around their 10% and 90% points. Its count includes its share of the bonds, so a formally empty shell has one too.", "Energies are from the Fermi level, and states are counted down to −17 eV. A shell may have gaps between its marks, so its centre is a mean and needn't be a level. Weight in a distant band can pull a mark far out, and the centre too.", "Densities of states are of both spins, and are converged to about 5%, except beside narrow peaks and in dips. Those at the Fermi level are averaged over about 0.1 eV, so beside a steep edge they take in its tail.", "The rest of the states lies in shells that aren't named, such as most elements' outer s, or in no orbital, as between the atoms. Most metals' empty p shells aren't projected on, so their neighbours' counts and shares take in part of that weight.", "The empty d shell of Ba is projected on for the shares, and not for the counts.", "The d shell of Ba is wide enough to take in part of the neighbours' states, so its weight at the Fermi level can be too high.", "These states are calculated without spin–orbit coupling, which would split Ba 5p and Se 4p."], "caution": "The crystal's structure or ground state is in some doubt; see the notes after the results.", "values": {"filled_shells": {"Ba 5p": {"electrons_per_atom": 6.0, "centre_eV": -13.11, "lower_mark_eV": -13.6, "upper_mark_eV": -12.2}, "Ti 3d": {"electrons_per_atom": 2.7, "centre_eV": null, "lower_mark_eV": null, "upper_mark_eV": -1.2}, "Se 4p": {"electrons_per_atom": 4.9, "centre_eV": -2.31, "lower_mark_eV": -4.1, "upper_mark_eV": -0.7}, "S 3p": {"electrons_per_atom": 4.8, "centre_eV": -2.71, "lower_mark_eV": -4.2, "upper_mark_eV": -0.9}}, "states_at_the_fermi_level_per_eV_per_atom": 0.012, "mean_states_per_eV_per_atom_in_ranges_from_the_fermi_level": {"−1.5 to 0 eV": 0.53, "−0.3 to 0 eV": 0.039, "0 to 0.3 eV": 0.022, "0 to 1.5 eV": 0.29}, "shares_at_the_fermi_level_percent": {"S 3p": 41, "Se 4p": 34, "Ti 3d": 21, "Ba 5d": 2, "the rest": 2}, "states_at_the_fermi_level_per_eV_per_atom_of_its_element": {"Ba 5d": 0.001, "Ti 3d": 0.012, "Se 4p": 0.02, "S 3p": 0.012}}, "structure": {"cell": {"a": 6.882, "b": 12.017, "c": 5.902}, "sites": [["Ba", "4b", 0, 0.1681, 0.25], ["Ti", "4a", 0.5408, 0, 0], ["Se", "4b", 0, 0.6745, 0.25], ["S", "8c", 0.2469, 0.4243, 0.261]], "relaxed_in": "r²SCAN", "starting_structure": "a calculated one, made by putting other elements into a structure from the Materials Project or the Crystallography Open Database and relaxing it with the learned potential PET-OMat"}, "ground_state": {"method": "r²SCAN", "program": "our DFT code", "energy_above_hull_meV_per_atom": 9, "magnetic_order": "none"}, "repeats": [{"of": "the analysis of the shells", "report": ["Where the record gives no value, any figure that this repeat has for it isn't a value either.", "Our own script projected VASP's r²SCAN states of our DFT code's structure on free atoms' orbitals, made orthogonal by Löwdin's method, so counts and shares are approximate.", "Filled states per atom, of the shells that this analysis covers, with their centre, and in brackets their mean energies around the 10% and the 90% mark: Ba 5p, 6.0 electrons at −13.11 eV (−13.61 to −12.24); Ti 3d, 2.7 electrons at −2.93 eV (−7.54 to −1.24); Se 4p, 4.9 electrons at −2.30 eV (−4.07 to −0.70); S 3p, 4.8 electrons at −2.70 eV (−4.21 to −0.92).", "Energies are from the Fermi level, and states are counted down to −17 eV. A shell may have gaps between its marks, and a little weight in a distant band can pull either one far out."]}, {"of": "the analysis of the Fermi level", "report": ["Where the record gives no value, any figure that this repeat has for it isn't a value either.", "Our own script projected VASP's r²SCAN states of our DFT code's structure on free atoms' orbitals, made orthogonal by Löwdin's method, so counts and shares are approximate.", "States at the Fermi level, per eV and per atom of each element: Ba 5d 0.001, Ti 3d 0.011, Se 4p 0.021 and S 3p 0.012. So the states there are 2% Ba 5d, 18% Ti 3d, 36% Se 4p, 42% S 3p and 2% in other orbitals.", "All the states, of both spins, per eV and atom: 0.012 at the Fermi level. Below it they average 0.039 over 0.3 eV and 0.535 over 1.5 eV, and above it 0.021 and 0.287.", "Within 1.5 eV of the Fermi level, and averaged over about 0.1 eV, that density is highest (1.40) at the upper end of that range. It is lowest (0.008) at +0.05 eV."]}], "notes_on_the_results": {"notes": ["Part of Ti 3d lies far down, among the s bands, which pull its lower mark down to −7.5 eV, and can pull its centre too, which comes out at −2.93 eV, so neither is given as a value.", "Within 1.5 eV of the Fermi level the density of states, per eV and atom and averaged over about 0.1 eV, is highest (1.45) at the upper end of that range. Within 1.5 eV of the Fermi level it is lowest (0.008) at +0.05 eV.", "The remaining notes are on the crystal's structure and ground state.", "The ground state's bands, in r²SCAN, touch or overlap only slightly, and that functional can close a real gap."]}, "run_times": {"this_property": ["Our DFT code, r²SCAN single point with density of states, 2 runs (10 atoms, 6×6×6 k-mesh, 11×11×11 k-mesh for the density of states): 47 to 54 s each on 16 vCPUs (AMD EPYC).", "Of these, the runs added for the analysis of the shells (methods run: r²SCAN) used 14 vCPU-minutes.", "Of these, the runs added for the analysis of the Fermi level (methods run: r²SCAN) used 13 vCPU-minutes.", "A calculation may also rest on runs that weren't added for it."]}}